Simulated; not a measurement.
{"formula": "LaScGa", "space_group": "P4/nmm", "property": "Bader charges", "method": {"name": "r²SCAN, with Bader's analysis of the density", "program": "our DFT code", "known_error": "In our tests on over 100 crystals, our DFT code's and VASP's mean charges of an element differed by 0.01 e in the median, and by about 0.3 e at most, in perchlorates, where our DFT code's match a calculation with all the electrons."}, "notes": ["A Bader charge is not an oxidation state: in a salt it's usually smaller, and in an alloy it also counts how the atoms share the space.", "Our own script averages the atoms' charges, and gives any maximum of the density on a bond between two like atoms of a non-metal or metalloid to those atoms.", "Electrons between the atoms, as in an electride, count as an atom's unless the density has a maximum there.", "The remaining notes are on the crystal's structure and ground state.", "r²SCAN can give a metal moments that are too large, or that the real one lacks, and can choose the wrong order."], "structure": {"origin_choice": 2, "cell": {"a": 4.638, "c": 7.466}, "sites": [["La", "2c", 0.25, 0.25, 0.353], ["Sc", "2a", 0.75, 0.25, 0], ["Ga", "2c", 0.25, 0.25, 0.7798]], "relaxed_in": "r²SCAN", "starting_structure": "a calculated one from the Alexandria database"}, "values": {"mean_charges_e": {"La": 1.09, "Sc": 1.26, "Ga": -2.35}, "mean_basin_volumes_Å3": {"La": 28.9, "Sc": 14.1, "Ga": 37.3}}, "ground_state": {"method": "r²SCAN", "program": "our DFT code", "energy_above_hull_meV_per_atom": 0, "magnetic_order": "ferromagnetic"}, "run_times": {"this_property": ["Our DFT code, r²SCAN single point with Bader charges (6 atoms, 576 k-points, spin-polarised): 81 s on 4 vCPUs (AMD EPYC)."]}}